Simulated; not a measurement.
{"material": "amorphous Ta₇₁Nb₂₁La₈ oxide", "family": "optical oxide films and glasses", "design": {"base": "Ta", "second": "Nb", "second_percent": 21, "third": "La", "third_percent": 8, "fourth": null, "fourth_percent": 0}, "nominal_atomic_percent": {"La": 2.34, "Nb": 6.14, "O": 70.76, "Ta": 20.76}, "method": "One cell of this glass, which learned potentials quenched from the melt and DFT then relaxed. One cell's values scatter about the glass's. Springs kept the hot anions from pairing. So fast a quench leaves more disorder than a real glass has, and the composition may really crystallise or unmix. VASP then calculated the cells in r²SCAN+rVV10 at one k-point, without spin. A cell counts as relaxed if no force is over 0.15 eV/Å. A learned potential proposes how the ions follow a strain or a field, and directions in which it slides are pinned. That can leave one cell's modulus a fifth too high. The moduli are Voigt's averages, an upper bound. Neighbours are counted within 1.32 times the cation's usual distance to its three nearest anions, and their means are over the cations. The mean bond length averages each kind of bond's median. The formation energy is from the elements' crystals and molecules, whose runs had their own cutoff and k-meshes, with no correction. The electrons' responses are plain r²SCAN's. The spectrum is of independent electrons on a finer mesh, with the empty bands raised by HSE06's shift. Tauc's line is fitted where α is 30,000 to 200,000 per cm, and no gap is given where it ends well below the cells' lowest transitions. The index is at 633 nm, from ε∞ in a finite field, with that spectrum's dispersion.", "check_against_measurements": {"summary": "Against measurements on dense films and bulk glasses of oxides and oxynitrides, this method's mean error, and its root-mean-square error in a change, were: density 1% low and 5% (45 cases); Young's modulus 18% low and 21% (29 cases); index 1% high and 3% (34 cases); dielectric constant κ 3% low and 37% (76 cases); Tauc gap 13% low and 23% (31 cases, and 1 with no value). Over amorphous materials of all sorts, they were 1% high and 2% for 50 bond lengths, and 1% high and 13% for 53 coordination numbers. No formation energy or thermal conductivity was compared.", "properties": {"density": {"bar": "met", "least_change_taken_as_resolved": "12%"}, "Young's modulus": {"bar": "missed, with an error in a change of 21% (23% among films), against a bar of 11% and 64% for predicting no change", "least_change_taken_as_resolved": "26%"}, "refractive index": {"bar": "missed, with an error in a change of 4.1% among films, against a bar of 3.5% and 19% for predicting no change", "least_change_taken_as_resolved": "7%"}, "dielectric constant κ": {"bar": "missed, with an error in a change of 37% (45% among films), against a bar of 15% and 90% for predicting no change", "least_change_taken_as_resolved": "57%"}, "Tauc gap": {"bar": "missed, with an error in a change of 23%, against a bar of 9% and 39% for predicting no change", "least_change_taken_as_resolved": "26%"}, "mean bond length": {"bar": "missed, with an error in a change of 2.7% among films, against a bar of 2% and 22% for predicting no change", "least_change_taken_as_resolved": "4%"}, "mean coordination number": {"bar": "missed, with an error in a change of 13% (15% among films), against a bar of 10% and 69% for predicting no change", "least_change_taken_as_resolved": "17%"}}}, "atoms_in_the_cell": {"La": 2, "Nb": 6, "O": 68, "Ta": 20}, "density_g_per_cm3": 6.585, "youngs_modulus_gpa": 84.399, "mean_coordination": 5.786, "mean_bond_length_angstrom": 2.013, "formation_energy_ev_per_atom": -3.034, "bulk_modulus_gpa": 71.65, "shear_modulus_gpa": 32.37, "failures": [], "structure_from_the_learned_potential": {"cubic_cell_side_angstrom": 11.213, "positions_angstrom": {"La": [[0.85, 5.136, 1.4], [0.128, 7.016, 4.516]], "Nb": [[1.057, 1.294, 4.345], [1.823, 7.158, 7.543], [10.708, 0.977, 7.677], [4.226, 1.346, 3.265], [9.749, 6.287, 7.646], [1.701, 4.02, 8.641]], "O": [[0.644, 5.518, 8.131], [2.151, 5.582, 3.389], [9.98, 5.209, 3.285], [5.011, 3.056, 3.438], [0.371, 7.317, 1.949], [2.358, 6.252, 0.174], [5.851, 10.746, 10.866], [1.985, 10.755, 4.674], [2.355, 8.135, 9.278], [3.611, 10.352, 2.313], [6.331, 9.217, 2.67], [7.085, 8.384, 11.007], [4.812, 5.34, 10.779], [7.474, 4.011, 0.676], [8.513, 7.067, 6.746], [4.728, 6.846, 2.565], [7.633, 1.659, 7.939], [7.83, 1.409, 0.871], [7.072, 9.799, 8.352], [2.197, 8.161, 3.629], [8.815, 2.943, 3.218], [5.201, 7.483, 9.017], [2.219, 9.039, 7.012], [2.342, 1.458, 2.8], [1.051, 10.264, 1.601], [8.978, 4.543, 8.093], [7.29, 0.961, 5.183], [0.748, 2.763, 7.801], [4.594, 8.192, 0.173], [9.663, 5.806, 0.685], [4.355, 8.311, 4.872], [2.399, 6.574, 5.869], [10.27, 0.634, 0.693], [4.802, 5.475, 5.022], [4.816, 11.067, 4.449], [10.851, 0.877, 3.286], [5.734, 3.059, 6.234], [4.103, 1.35, 1.138], [10.099, 1.878, 9.352], [8.452, 11.052, 2.991], [9.541, 2.6, 6.352], [7.812, 4.222, 5.489], [10.208, 3.199, 1.112], [7.106, 9.732, 5.556], [3.004, 5.781, 8.605], [5.999, 0.806, 2.534], [9.722, 7.246, 9.383], [6.429, 4.127, 8.487], [7.536, 6.683, 1.59], [0.389, 3.135, 4.454], [0.962, 3.767, 10.372], [3.31, 1.936, 5.136], [9.538, 8.73, 0.648], [1.483, 1.555, 0.231], [0.429, 0.893, 6.052], [0.048, 7.539, 6.934], [9.272, 11.107, 7.182], [2.904, 0.553, 7.551], [5.785, 2.525, 10.539], [2.607, 10.519, 10.512], [7.505, 5.919, 10.137], [5.481, 0.594, 7.159], [10.329, 8.943, 3.635], [10.384, 5.254, 5.865], [4.342, 9.974, 8.783], [3.417, 3.172, 8.047], [7.025, 4.945, 3.243], [0.604, 11.0, 8.59]], "Ta": [[6.343, 4.421, 10.335], [5.973, 7.839, 1.531], [8.702, 7.182, 10.938], [2.478, 10.181, 8.496], [10.885, 8.986, 1.914], [9.868, 3.762, 4.89], [3.518, 6.646, 4.109], [2.477, 0.096, 0.919], [3.604, 6.828, 10.177], [5.988, 1.114, 0.519], [3.298, 9.639, 4.049], [8.484, 4.856, 2.022], [10.976, 2.142, 10.966], [6.845, 10.763, 4.015], [4.106, 1.864, 6.861], [7.711, 3.377, 7.283], [5.822, 9.127, 9.581], [9.229, 1.332, 2.154], [7.305, 11.139, 6.969], [6.001, 4.155, 4.626]]}}, "structure_relaxed_by_dft": {"cubic_cell_side_angstrom": 11.181, "positions_angstrom": {"La": [[0.837, 5.123, 1.43], [0.121, 7.034, 4.507]], "Nb": [[1.078, 1.306, 4.355], [1.827, 7.13, 7.521], [10.655, 0.955, 7.673], [4.203, 1.345, 3.26], [9.704, 6.274, 7.632], [1.695, 4.012, 8.65]], "O": [[0.645, 5.482, 8.097], [2.136, 5.563, 3.377], [9.961, 5.2, 3.282], [5.002, 3.043, 3.396], [0.338, 7.337, 1.958], [2.318, 6.226, 0.151], [5.818, 10.701, 10.832], [1.982, 10.738, 4.672], [2.335, 8.128, 9.243], [3.629, 10.37, 2.344], [6.295, 9.172, 2.678], [7.044, 8.345, 10.981], [4.795, 5.344, 10.773], [7.472, 3.995, 0.639], [8.438, 7.015, 6.744], [4.719, 6.794, 2.546], [7.615, 1.65, 7.929], [7.802, 1.415, 0.884], [7.09, 9.763, 8.343], [2.22, 8.146, 3.593], [8.781, 2.938, 3.226], [5.184, 7.447, 8.983], [2.245, 9.001, 6.95], [2.324, 1.455, 2.764], [1.094, 10.218, 1.579], [8.972, 4.517, 8.103], [7.271, 0.955, 5.162], [0.751, 2.733, 7.845], [4.55, 8.182, 0.171], [9.647, 5.78, 0.678], [4.375, 8.265, 4.871], [2.387, 6.555, 5.838], [10.252, 0.611, 0.709], [4.784, 5.442, 5.018], [4.8, 11.058, 4.482], [10.819, 0.885, 3.31], [5.724, 3.018, 6.189], [4.097, 1.385, 1.133], [10.036, 1.857, 9.335], [8.433, 10.987, 2.97], [9.523, 2.593, 6.337], [7.804, 4.213, 5.468], [10.154, 3.176, 1.143], [7.074, 9.686, 5.55], [2.994, 5.778, 8.571], [5.972, 0.776, 2.529], [9.718, 7.246, 9.36], [6.4, 4.133, 8.432], [7.535, 6.656, 1.586], [0.419, 3.15, 4.439], [0.91, 3.772, 10.377], [3.276, 1.943, 5.103], [9.481, 8.726, 0.662], [1.478, 1.534, 0.193], [0.428, 0.938, 6.055], [0.04, 7.524, 6.931], [9.242, 11.056, 7.141], [2.881, 0.56, 7.501], [5.76, 2.523, 10.489], [2.633, 10.506, 10.45], [7.491, 5.908, 10.106], [5.466, 0.588, 7.172], [10.311, 8.963, 3.659], [10.345, 5.255, 5.858], [4.341, 9.938, 8.704], [3.422, 3.167, 8.032], [6.998, 4.926, 3.211], [0.587, 10.929, 8.564]], "Ta": [[6.319, 4.421, 10.282], [5.961, 7.8, 1.513], [8.69, 7.176, 10.913], [2.468, 10.151, 8.448], [10.834, 9.018, 1.917], [9.85, 3.76, 4.869], [3.525, 6.618, 4.098], [2.498, 0.106, 0.901], [3.595, 6.833, 10.162], [5.971, 1.112, 0.504], [3.311, 9.614, 4.073], [8.476, 4.816, 2.0], [10.935, 2.147, 10.935], [6.824, 10.711, 3.994], [4.1, 1.869, 6.838], [7.71, 3.364, 7.259], [5.807, 9.105, 9.536], [9.215, 1.319, 2.161], [7.275, 11.097, 6.94], [6.001, 4.138, 4.599]]}}, "run_times": ["melt and quench on the learned potential PET-MAD-S 1.6 (with VASP's single points, to correct its pressure), 6 runs (96 to 102 atoms): 6,714 to 12,740 s each on 4 vCPUs (AMD EPYC).", "r²SCAN+rVV10 relaxation in VASP, 6 runs (96 to 102 atoms): 1,223 to 3,058 s each on 16 vCPUs (AMD EPYC, Intel Xeon).", "r²SCAN response to a field in VASP, 4 runs (96 to 102 atoms): 2,504 to 6,392 s each on 16 vCPUs (AMD EPYC, Intel Xeon).", "r²SCAN+rVV10 force constants in VASP, 4 runs (96 to 102 atoms): 564 to 1,455 s each on 16 vCPUs (AMD EPYC, Intel Xeon).", "r²SCAN+rVV10 elastic constants in VASP, 5 runs (96 to 102 atoms): 1,290 to 1,812 s each on 16 vCPUs (AMD EPYC, Intel Xeon).", "HSE06 levels in VASP, 4 runs (96 to 102 atoms): 293 to 440 s each on 16 vCPUs (AMD EPYC, Intel Xeon).", "r²SCAN optical spectrum in VASP, 4 runs (96 to 102 atoms): 567 to 1,364 s each on 16 vCPUs (AMD EPYC, Intel Xeon).", "r²SCAN response to a field in VASP (again, by damped steps, as the Born charges had missed their sum rule) (102 atoms): 5,644 s on 16 vCPUs (AMD EPYC).", "r²SCAN+rVV10 elastic constants in VASP, with no result: 1,855 s on 16 vCPUs (AMD EPYC)."]}